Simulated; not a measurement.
{"formula": "Y3Ru", "space_group": "Pnma", "property": "optical response and colour of a metal", "method": {"name": "r²SCAN", "program": "dft", "known_error": "In our tests on 21 metals, its reflectance near 633 nm missed the measured one by 4 percentage points in the median, but by 19 to 28 in copper, TiN and AuAl₂, and in an earlier test by 38 in VN."}, "notes": ["The spectrum is that of independent particles, without local fields or spin–orbit coupling. The free electrons' damping isn't calculated, but taken as 0.1 eV. The transitions between bands are smeared by 0.1 eV, and their lifetimes, which would smooth peaks and dips, are left out.", "A reflectance is a flat surface's at normal incidence, and the colour is that of its mirror reflection in daylight. They and ε are means over polarisations. The film is free-standing and has that mean ε, and the sunlight is AM1.5G. The sphere is far smaller than the wavelength, and a value for a range is a mean over photon energy.", "The lowest plasmon is taken as the first energy at which ε₁ rises through zero with an ε₂ under 2, or under 5 if that zero is sharp. The strongest peak of energy loss can lie far higher. Over 8 eV ε₁ often grazes zero, so the plasmon can be many eV wide, and another zero could have counted. Its energy hasn't been tested against measurement."], "structure": {"cell": {"a": 7.318, "b": 9.211, "c": 6.375}, "sites": [["Y", "4c", 0.0459, 0.25, 0.1329], ["Y", "8d", 0.1748, 0.0657, 0.6707], ["Ru", "4c", 0.386, 0.25, 0.9667]], "relaxed_in": "r²SCAN", "starting_structure": "a calculated one from the Materials Project"}, "values": {"unscreened_plasma_energy_of_free_electrons_eV": 1.88, "least_unscreened_plasma_energy_over_polarisations_eV": 1.76, "polarisation_of_plasmon_and_onset": "along b", "lowest_plasmon_eV": 12.08, "interband_onset_eV": null, "reflectance_percent": {"450 nm": 54, "550 nm": 53, "633 nm": 52, "650 nm": 52}, "permittivity_at_633_nm": {"ε1": 2.7, "ε2": 21}, "interband_ε2": {"0.5 eV": 67, "0.75 eV": 46, "1 eV": 35, "1.25 eV": 23, "1.5 eV": 21, "2 eV": 20, "3 eV": 15, "5 eV": 4.5}, "colour_CIELAB": {"L*": 78, "a*": -1, "b*": -1, "C*": 2}, "sunlight_absorbed_by_an_opaque_piece_percent": 44, "daylight_through_a_10_nm_film_percent": 22, "width_of_hyperbolic_range_eV": 0.0, "absorption_of_a_small_sphere_in_water_um2_per_um3": {"400 to 700 nm": 14, "700 to 1350 nm": 5.7}, "mean_interband_ε2_from_800_to_2500_nm": 36}, "ground_state": {"method": "r²SCAN", "program": "dft", "energy_above_hull_meV_per_atom": 0, "magnetic_order": "none"}, "notes_on_the_results": {"notes": ["The free electrons' plasma energy is 1.88 eV (1.8 along a, 2.0 along b and 1.9 along c). The plasmon is given for light polarised along b, where the crystal conducts best. That polarisation's ε₁ first rises through zero at 0.28 eV, but with an ε₂ of 101 that is too damped to count as a plasmon. The lowest zero that is sharp, or has little loss, is the plasmon at 12.08 eV.", "For light polarised along b, the ε₂ of the transitions between bands is already over 1 at 0.3 eV, the lowest energy that is looked at, so no onset is given. A clear window, in which it stays under 1 just above the plasmon, is looked for only where the plasmon lies under 5 eV.", "At 633 nm, depending on the polarisation, it reflects 53% along a, 51% along b and 53% along c, a contrast of 2 points.", "The absorption of a small sphere of it in water has no strong, clear peak between 0.5 and 5 eV, but rises to 110 μm² per μm³ by 5 eV. The sphere's plasmon needs ε₁ near −3.5 and a small ε₂.", "From 0.53 eV to 1.47 eV, ε₁ is negative for one polarisation and positive for another, and that is the widest of several such stretches. But to count as hyperbolic it has to be larger in size than ε₂ in both, and no such range is 0.05 eV wide. Within that stretch it comes nearest at 1.32 eV, where ε is 4.2 + 22i along a, 2.7 + 23i along b and −4.1 + 20i along c."]}, "run_times": {"this_property": ["r²SCAN single point with independent-particle optics (16 atoms, 144 k-points, 198 empty bands): 25 min on 16 vCPUs (AMD EPYC)."]}}